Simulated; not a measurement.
{"formula": "CuC2S2O6F6", "space_group": "P-1", "property": "magnetic ordering temperature, exchange couplings and magnons", "method": {"name": "r²SCAN+rVV10 fit to collinear orders' energies, with a classical Monte Carlo", "program": "The DFT code and UppASD 6.0.2", "known_error": "Our tests had too few crystals with such spins to give its error."}, "notes": ["The couplings are from the energies of collinear orders, with the relaxed crystal held. 14 runs were made, in cells of up to 34 atoms. The k-meshes have 20 to 30 points.", "The magnons are from linear spin-wave theory without anisotropy.", "This fit gave KCuF₃ five times its measured temperature, so with spins on Cu its temperatures may be far too high.", "The Curie–Weiss temperature is much rougher than an ordering temperature, and can have the wrong sign where couplings compete.", "A coupling's neighbours are the number of such pairs that an atom of its first site has, on average.", "With the same couplings, quantum spins S would have mean-field and Curie–Weiss temperatures (S + 1)/S times as large as these classical ones.", "The remaining notes are on the crystal's structure and ground state.", "r²SCAN binds monovalent Cu in oxides too weakly against divalent Cu and the metal, by about 0.1 eV for each Cu atom in our test against measurement. So it makes Cu₂O unstable against CuO and Cu, though the real one is stable.", "Without a U, the gap in r²SCAN+rVV10 of a compound with moments on an open d shell can be several times too narrow.", "r²SCAN+rVV10 can choose the wrong magnetic order, or give one to a crystal that really has none."], "caution": "Some of these results are doubtful; see the notes after them.", "structure": {"cell": {"a": 4.723, "b": 4.868, "c": 10.525, "alpha": 87.84, "beta": 77.39, "gamma": 61.93}, "sites": [["Cu", "1a", 0, 0, 0], ["C", "2i", 0.4438, 0.7936, 0.336], ["S", "2i", 0.4492, 0.2722, 0.8437], ["O", "2i", 0.1393, 0.2574, 0.8815], ["O", "2i", 0.2747, 0.994, 0.1171], ["O", "2i", 0.4189, 0.5745, 0.869], ["F", "2i", 0.1607, 0.7896, 0.3825], ["F", "2i", 0.3194, 0.4334, 0.6162], ["F", "2i", 0.4133, 0.0675, 0.3706]], "relaxed_in": "r²SCAN+rVV10", "starting_structure": "a measured one from the Crystallography Open Database"}, "values": {"neel_temperature_K": null, "mean_field_temperature_K": 32, "curie_weiss_temperature_K": -28, "model_keeps_the_order": true, "magnon_bandwidth_meV": 17, "fastest_magnon_speed_km_per_s": 11, "slowest_magnon_speed_km_per_s": 0.35, "mean_spins_with_what_they_induce_μB": {"Cu": 1.0}, "chief_couplings": [{"pair": "Cu–Cu", "distance_Å": 4.72, "neighbours": 2, "spins": "opposed", "J_meV": -4.04}, {"pair": "Cu–Cu", "distance_Å": 4.87, "neighbours": 2, "spins": "parallel", "J_meV": 0.24}, {"pair": "Cu–Cu", "distance_Å": 4.94, "neighbours": 2, "spins": "opposed", "J_meV": 0.18}, {"pair": "Cu–Cu", "distance_Å": 10.53, "neighbours": 2, "spins": "opposed", "J_meV": 0.0}]}, "ground_state": {"method": "r²SCAN+rVV10", "program": "dft", "energy_above_hull_meV_per_atom": 128, "magnetic_order": "antiferromagnetic"}, "notes_on_the_results": {"notes": ["They are fitted to E = −Σ J e·e over pairs of unit vectors, so a positive J favours parallel spins. There are 4 couplings, out to 10.5 Å, which take in those of longer bonds. The fit has no separate term for 3 bonds within that reach. The fit misses the energies by 0.00 meV per spin, where those energies span 8.6 meV per spin.", "All of one atom's couplings add up to: Cu +8.21 meV. In such a sum each counts as positive where it favours this order. In the model, parallel spins lie 7.7 meV per spin above this order, with the structure held.", "In the model this order is stable against every small turn, so no spiral, canting or other order lies lower.", "In a classical Monte Carlo (UppASD) it orders at 4.1 K, against 32 K in mean field. In two directions or three the order has next to no stiffness against a slow twist, since its couplings are weak there, or cancel. The Monte Carlo's figure then rests on what little holds the order together, and on the shape of the sample that was simulated, so it isn't given as a value. Whether and where the real crystal orders would also depend on quantum fluctuations and on the anisotropy, which is left out.", "The remaining notes are on the crystal's structure and ground state.", "Its volume ends 6% smaller than in the measured structure from which it began. The calculation leaves out thermal and zero-point expansion."]}, "run_times": {"this_property": ["r²SCAN+rVV10 single point, 14 runs (34 atoms, spin-polarised): from 7 s (20 k-points) to 61 s (30 k-points) on 16 vCPUs, summing to 3.1 min.", "UppASD, classical Heisenberg Monte Carlo temperature scan with the model's ground state and spin waves (2 spins and 8 couplings per cell, supercells of some thousands of spins): 24 s on 16 vCPUs (AMD EPYC).", "Together these used 56 vCPU-minutes."]}}